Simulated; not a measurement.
{"formula": "Ba5Re3O15Cl", "space_group": "P6_3cm", "property": "point defect", "of": {"defect": "O vacancy", "site": ["O", "12d", 0.1316, 0.3897, 0.9353]}, "method": {"name": "DD-RSH-CAM supercell at one k-point, with the atoms held where r²SCAN left them after a search in PBEsol, and corrected for its size", "program": "VASP 6.6.1, with our DFT code for the band gap and the permittivities, and pydefect 0.10.1 for the correction", "known_error": "Seven anion vacancies' levels were 0.2 eV from measured ones on average."}, "notes": ["The remaining notes are on the crystal's structure and ground state.", "The gap in r²SCAN is typically 20 to 30% too narrow, by our tests."], "caution": "Some of these results are doubtful; see the notes after them.", "values": {"host_band_gap_eV": 5.72, "stable_charges": [2, 1, 0], "further_charges_may_be_stable": true, "transition_levels": [{"charges": "+2/+1", "above_valence_band_eV": 3.09, "below_conduction_band_eV": 2.63}, {"charges": "+1/0", "above_valence_band_eV": 4.19, "below_conduction_band_eV": 1.53}]}, "structure": {"cell": {"a": 10.963, "c": 7.811}, "sites": [["Ba", "4b", "1/3", "2/3", 0], ["Ba", "6c", 0.2632, 0, 0.2396], ["Re", "6c", 0.3916, 0, 0.7946], ["O", "6c", 0.2965, 0, 0.6165], ["O", "12d", 0.1304, 0.5527, 0.2551], ["O", "12d", 0.1316, 0.3897, 0.9353], ["Cl", "2a", 0, 0, 0.4565]], "relaxed_in": "r²SCAN", "starting_structure": "a calculated one from the Materials Project"}, "ground_state": {"method": "r²SCAN", "program": "our DFT code", "energy_above_hull_meV_per_atom": 0, "magnetic_order": "none"}, "notes_on_the_results": {"notes": ["Charges from +2 to 0 were calculated, in a supercell of 96 atoms whose images lie 11.0 Å apart. There, at one mean-value k-point, away from Γ, VASP relaxed seven defect structures with PBEsol, and then, with r²SCAN, the best at each charge that the defect held. A relaxation stops, often at its first step in the second functional, once it is predicted to gain under 4 meV more in the first or 8 meV in the second, and that gain is counted. One that runs out of steps may have up to 50 meV left. The size correction (after Kumagai and Oba) uses a static permittivity of 10.9 to 12.0 by axis. Of two sites it is on the one that is lowest at a charge of +2, by 0.16 eV in PBEsol. Its other charges were started only there, and on another site its levels may differ.", "VASP then ran DD-RSH-CAM on three of the defect's structures and on the perfect cell, with the atoms held. Those are the states that were stable in r²SCAN or might become so, and the hybrid hasn't tested any other charge. The valence-band top is the perfect cell's highest level, moved by r²SCAN's step from its k-point to the true top, and the gap of 5.7 eV is DD-RSH-CAM's by our DFT code. These values leave out spin–orbit coupling, which narrows the ground state's gap by 0.03 eV. DD-RSH-CAM's share of exact exchange falls from 100% at short range to 28% at long range, which is the inverse of the crystal's electronic permittivity, and is half way between at 0.4 Å. Where a band edge is made of d levels whose shell isn't full, DD-RSH-CAM's gap can be far too wide: by 1 to 3 eV in the monoxides from MnO to NiO (Liu et al., 2020, J. Phys.: Condens. Matter 32, 015502). In our tests it is 0.7 eV too wide in TiO₂, whose shell is empty, and in LiCoO₂, whose cobalt has no moment, it is 6.5 eV where HSE06 gives 4.2.", "As the Fermi level rises through the gap, the defect's charge goes from +2 to +1, then 0. (+2/+1) lies 3.09 eV above the valence-band top and 2.63 eV below the conduction-band bottom. (+1/0) lies 4.19 eV above the valence-band top and 1.53 eV below the conduction-band bottom. No negative state was found to be stable in the gap.", "Counting from the valence-band top, the study from r²SCAN's energies, in HSE06's gap of 4.1 eV, has (+2/+1) at 2.22 eV; (+1/0) at 2.99 eV. That puts (+2/+1) 1.88 eV and (+1/0) 1.11 eV below HSE06's conduction-band bottom.", "At a charge of +2, its nearest Re (at first 1.82 Å away) moves about 0.25 Å outwards. At a charge of +1, with one unpaired electron and 73% of the atoms' spin on one Re, its nearest Re (at first 1.82 Å away) moves about 0.25 Å outwards. At a charge of 0, its nearest Re (at first 1.82 Å away) moves about 0.25 Å outwards.", "At a charge of +2, DD-RSH-CAM leaves a force of 0.9 eV/Å, net of any in the perfect cell, on an atom, so that state might gain up to some tenths of an eV by relaxing.", "It didn't settle on every site, so a lower one may have been missed. No run was made at a negative charge, since the search stops where PBEsol shows no level of the defect's own for more electrons, so such a state isn't ruled out."]}, "run_times": {"this_property": ["Our DFT code, r²SCAN DFPT permittivity and Born charges with their ground state (48 atoms, 3×3×3 k-mesh, further k-points of its own for the field's response): 93 s on 16 vCPUs (Intel Xeon).", "Our DFT code, RPA@r²SCAN dielectric matrix at one q-point with its ground state (48 atoms, 1 k-point, 3,392 empty bands, 100 eV screening cutoff): 2.0 min on 16 vCPUs (AMD EPYC).", "Our DFT code, DD-RSH-CAM single point (48 atoms, 12 k-points): 1.9 min on 32 vCPUs (AMD EPYC).", "Our DFT code, DD-RSH-CAM's screened stand-in single point with band energies, 2 runs (48 atoms, 12 k-points, bands at 1 k-point): 2.0 to 2.3 min each on 32 vCPUs (AMD EPYC).", "Our DFT code, r²SCAN single point (48 atoms, 3×3×3 k-mesh): 29 s on 4 vCPUs (AMD EPYC 9R45).", "Our DFT code, HSE06 single point with band energies (48 atoms, 12 k-points, bands at 1 k-point): 3.5 min on 32 vCPUs (Intel Xeon).", "Our DFT code, r²SCAN single point with band energies (48 atoms, 36 k-points, bands at 4 k-points): 27 s on 16 vCPUs (Intel Xeon).", "Our DFT code, r²SCAN DFPT Γ-point phonons, permittivity and Born charges with their ground state (48 atoms, 3×3×3 k-mesh, further k-points of its own for the field's response): 11 s on one H100 GPU.", "pydefect, finite-size charge corrections, 9 runs: 2 to 3 s each on 4 vCPUs (AMD EPYC), summing to 20 s.", "Its runs, timed or not, include those on the perfect crystal, and the semilocal search for the defect's structures."]}}